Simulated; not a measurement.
{"formula": "EuTiO3", "space_group": "Pm-3m", "property": "relaxed structure and ground state", "method": {"name": "r²SCANh", "program": "our DFT code", "in_general": "The crystal is relaxed with density functional theory in our DFT code, a plane-wave PAW code, using r²SCANh, a hybrid of r²SCAN with a tenth of exact exchange, with spin. DFT starts from a learned potential's guess (PET-MAD or PET-OMat) where that lies near the starting structure, and from the starting structure too where the guess goes far. A few collinear magnetic orders are tried wherever a moment survives, and the relaxation keeps the starting symmetry unless such an order lowers it. All this is at 0 K, for perfectly ordered crystals, without zero-point energy, spin–orbit coupling, a Hubbard U or long-range dispersion forces. Here r²SCAN relaxes each crystal first and searches its magnetic orders. r²SCANh then relaxes it again on a coarser k-mesh, and its energy is corrected to the usual mesh by the change that r²SCAN shows between the two. That leaves an error of about 2 meV per atom in an insulator, and up to 20 in a metal. Where both functionals give a crystal no moments and a gap of over 0.15 eV, and r²SCAN shows that the coarser mesh displaces its structure, that is corrected in the same way.", "caveats": ["With divalent europium a hybrid's gap can depend on the code. In HSE06, on the same structures of 18 such crystals, VASP's gap was 6 to about 75% narrower than that of our DFT code, with a median of 13%. The difference was mostly about 0.2 eV, so it matters most in narrow gaps. Our DFT code is probably nearer to HSE06's own result, since its all-electron and PAW gaps agreed within 3% in three such crystals, though no independent code has confirmed that."]}, "notes": ["Eu's 4f electrons are in the valence. Functionals often place such levels poorly, and we haven't tested r²SCANh on them."], "caution": "Some of these results are doubtful; see the notes after them.", "values": {"volume_Å3_per_atom": 11.78, "density_g_per_cm3": 6.98, "band_gap_eV": 0.21, "least_direct_gap_eV": 0.21, "magnetic_order": "antiferromagnetic", "net_spin_moment_μB_per_formula_unit": 0.0, "largest_atomic_spin_moment_μB": 6.76}, "structure": {"cell": {"a": 3.891}, "sites": [["Eu", "1a", 0, 0, 0], ["Ti", "1b", 0.5, 0.5, 0.5], ["O", "3c", 0, 0.5, 0.5]], "relaxed_in": "r²SCANh", "starting_structure": "a measured one from the Crystallography Open Database", "before_relaxation": {"space_group": "Pm-3m", "cell": {"a": 3.905}, "sites": [["Eu", "1a", 0, 0, 0], ["Ti", "1b", 0.5, 0.5, 0.5], ["O", "3c", 0, 0.5, 0.5]]}}, "measured": ["Measured at an unlisted temperature: a = 3.905 Å (Brous et al., Acta Crystallographica 6, 67, 1953; COD 2310755). The relaxed volume is 1.1% smaller."], "notes_on_the_results": {"notes": ["Relaxed EuTiO₃: space group Pm-3m, 5 atoms in the primitive cell, 11.78 Å³ per atom, 6.98 g/cm³", "Neighbours: Eu has 12 O at 2.75 Å [EuO₁₂ cuboctahedron]. Ti has 6 O at 1.95 Å [TiO₆ octahedron]. O has 2 Ti at 1.95 Å (180° apart) and 4 Eu at 2.75 Å. The shortest Eu–Ti distance is 3.37 Å, Eu–Eu 3.89 Å and Ti–Ti 3.89 Å.", "Formation energy: −3.466 eV per atom, from distorted bcc Eu (space group Cmme, antiferromagnetic in the lowest state that our search found in r²SCANh), hcp Ti (space group P6_3/mmc) and O₂ molecules.", "Magnetism: antiferromagnetic, with no net moment. Spins are opposed in all of the Eu–Eu pairs at 3.89 Å and in none at 5.50 Å. The spins form alternating (111) layers, 2.2 Å apart. The pairs that O bridges at over 140° are Eu–O–Eu at 5.50 Å (180°), all parallel. The moments within atomic spheres, whose radii are about 0.4 of each atom's shortest bond and so grow with it, are Eu ±6.76 μB. r²SCAN searched the magnetic orders from 16 collinear starts, and its best with opposed spins was then relaxed in r²SCANh, as were parallel spins. In r²SCANh it lies 2.3 meV per Eu below them, give or take 100 on these k-meshes, which is too little to rank them. Only one of the two has a gap, so they may differ in the state of their orbitals and not just in the coupling of their spins. So that difference isn't given as the energy between orders. In r²SCAN itself, the best order with opposed spins lies 3.8 meV per Eu below parallel spins.", "r²SCANh began from r²SCAN's result, and ran on a coarser k-mesh. r²SCAN makes this crystal a metal, unlike r²SCANh, so it can't correct the energy for that mesh, which may leave it off by a few meV per atom.", "r²SCAN had relaxed the crystal to 11.86 Å³ per atom.", "Band gap (r²SCANh): 0.21 eV, direct. That is in the zone of the magnetic cell, which is twice as large as the crystal's primitive cell and folds its bands. On this structure r²SCAN has no gap."]}, "run_times": {"this_calculation": ["Our DFT code, r²SCAN single point, 30 runs (spin-polarised): from 4 s (5 atoms, 256 k-points, light settings) to 23 s (20 atoms, 108 k-points, light settings) on 4 vCPUs, summing to 4.4 min.", "Our DFT code, r²SCAN relaxation (5 atoms, 686 k-points, spin-polarised, 5 steps): 9 s on 4 vCPUs (Intel Xeon).", "Our DFT code, r²SCAN+U single point, 9 runs (spin-polarised): from 3 s (5 atoms, 128 k-points) to 16 s (20 atoms, 64 k-points, light settings) on 4 vCPUs, summing to 73 s.", "Our DFT code, r²SCAN+U single point (20 atoms, 216 k-points, spin-polarised): 13 s on 16 vCPUs (AMD EPYC).", "Our DFT code, r²SCANh single point, 2 runs (10 atoms, spin-polarised): 26 s (5×5×5 k-mesh) and 46 s (128 k-points) on 16 vCPUs (AMD EPYC).", "Our DFT code, PBEsol+U single point, 3 runs (spin-polarised): from 3 s to 6 s (both of those: 10 atoms, 3×3×3 k-mesh) on 4 vCPUs (Intel Xeon), summing to 12 s.", "Our DFT code, r²SCANh single point, 4 runs (spin-polarised): from 25 s (5 atoms, 256 k-points) to 2.1 min (10 atoms, 128 k-points) on 16 vCPUs, summing to 3.9 min.", "Our DFT code, r²SCANh relaxation (10 atoms, 128 k-points, spin-polarised, 5 steps): 87 s on 16 vCPUs (Intel Xeon).", "Our DFT code, r²SCANh relaxation (5 atoms, 256 k-points, spin-polarised, 3 steps): 55 s on 16 vCPUs (AMD EPYC).", "Our DFT code, r²SCAN single point with band energies, 2 runs (10 atoms, 9×9×9 k-mesh, spin-polarised): 6 s (bands at 72 k-points) and 12 s (bands at 232 k-points) on 16 vCPUs (AMD EPYC).", "Our DFT code, r²SCAN single point with band energies (10 atoms, 9×9×9 k-mesh, bands at 12 k-points, spin-polarised): 21 s on 4 vCPUs (Intel Xeon).", "Our DFT code, r²SCANh single point with band energies, 3 runs (10 atoms, 5×5×5 k-mesh, spin-polarised): from 35 s (bands at 2 k-points) to 39 s (bands at 1 k-point) on 16 vCPUs (AMD EPYC), summing to 1.9 min.", "Together these used 3.0 vCPU-hours."]}}